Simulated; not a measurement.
{"formula": "UOs3", "space_group": "Pm-3m", "property": "optical response and colour of a metal", "method": {"name": "r²SCAN", "program": "dft", "known_error": "In our tests on 21 metals, its reflectance near 633 nm missed the measured one by 4 percentage points in the median, but by 19 to 28 in copper, TiN and AuAl₂, and in an earlier test by 38 in VN."}, "notes": ["The spectrum is that of independent particles, without local fields or spin–orbit coupling. The free electrons' damping isn't calculated, but taken as 0.1 eV. The transitions between bands are smeared by 0.1 eV, and their lifetimes, which would smooth peaks and dips, are left out.", "A reflectance is a flat surface's at normal incidence, and the colour is that of its mirror reflection in daylight. They and ε are means over polarisations. The film is free-standing and has that mean ε, and the sunlight is AM1.5G. The sphere is far smaller than the wavelength, and a value for a range is a mean over photon energy.", "The lowest plasmon is taken as the first energy at which ε₁ rises through zero with an ε₂ under 2, or under 5 if that zero is sharp. The strongest peak of energy loss can lie far higher. Over 8 eV ε₁ often grazes zero, so the plasmon can be many eV wide, and another zero could have counted. Its energy hasn't been tested against measurement.", "The remaining notes are on the crystal's structure and ground state.", "DFT can miss strong correlation in the 5f bands of uranium, so the real states at the Fermi level may be quite different."], "values": {"unscreened_plasma_energy_of_free_electrons_eV": 7.25, "lowest_plasmon_eV": 15.36, "interband_onset_eV": null, "reflectance_percent": {"450 nm": 62, "550 nm": 59, "633 nm": 59, "650 nm": 59}, "permittivity_at_633_nm": {"ε1": 11, "ε2": 36}, "interband_ε2": {"0.5 eV": 56, "0.75 eV": 38, "1 eV": 36, "1.25 eV": 25, "1.5 eV": 30, "2 eV": 36, "3 eV": 46, "5 eV": 12}, "colour_CIELAB": {"L*": 81, "a*": 2, "b*": -2, "C*": 3}, "sunlight_absorbed_by_an_opaque_piece_percent": 35, "daylight_through_a_10_nm_film_percent": 12, "absorption_of_a_small_sphere_in_water_um2_per_um3": {"400 to 700 nm": 6.3, "700 to 1350 nm": 4.1}, "mean_interband_ε2_from_800_to_2500_nm": 36}, "structure": {"cell": {"a": 4.005}, "sites": [["U", "1a", 0, 0, 0], ["Os", "3c", 0, 0.5, 0.5]], "relaxed_in": "r²SCAN", "starting_structure": "a calculated one from the Open Quantum Materials Database"}, "ground_state": {"method": "r²SCAN", "program": "dft", "energy_above_hull_meV_per_atom": 0, "magnetic_order": "none"}, "notes_on_the_results": {"notes": ["The mean ε₁ first rises through zero at 1.33 eV, but with an ε₂ of 27 that is too damped to count as a plasmon. The lowest zero that is sharp, or has little loss, is the plasmon at 15.36 eV.", "Up to 8 eV, the mean ε₂ of the transitions between bands has local peaks of 65 at 0.6 eV, 46 at 3.0 eV and 18 at 5.3 eV. It is already over 1 at 0.3 eV, the lowest energy that is looked at, so no onset is given. A clear window, in which it stays under 1 just above the plasmon, is looked for only where the plasmon lies under 5 eV.", "Between 0.5 and 5 eV, a small sphere of it in water absorbs with its most prominent peak at 4.56 eV, where its cross-section for each volume is 44 μm² per μm³ and ε is −3.8 + 11i. The sphere's plasmon needs ε₁ near −3.5 and a small ε₂.", "Correlation, which makes the electrons of a narrow f band heavier, is left out, so the real plasma energies are probably lower. r²SCAN misplaces the f levels of uranium, so the transitions from or to them are unreliable."]}, "run_times": {"this_property": ["r²SCAN single point with independent-particle optics (4 atoms, 11×11×11 k-mesh, 79 bands, k·p interpolation between the k-points): 18 s on 4 vCPUs (AMD EPYC)."]}}